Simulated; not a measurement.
{"formula": "BaSr2Ge3O9", "space_group": "P-1", "property": "electric field gradients and quadrupole couplings", "method": {"name": "r²SCAN", "program": "dft", "known_error": "In our tests on 74 crystals, 83 quadrupole couplings of various elements lay typically 10% from the measured ones, and within 25% four times in five, though small ones can be far off."}, "notes": ["The gradients are for atoms at rest. Vzz is the tensor's principal value of largest size. A coupling is the size of eQVzz/h, for the isotope's tabulated quadrupole moment Q (Stone, IAEA, INDC(NDS)-0833, 2021). A site's number counts its element's sites in the structure's order.", "The remaining notes are on the crystal's structure and ground state.", "The gap in r²SCAN is typically 20 to 30% too narrow, by our tests."], "caution": "Some of these results are doubtful; see the notes after them.", "values": {"sites": {"Ba": {"Vzz_1e21_V_per_m2": 15.7, "asymmetry": 0.75, "isotope": "137Ba", "quadrupole_coupling_size_MHz": 89.8, "highest_NQR_line_MHz": 49.0}, "Sr1": {"Vzz_1e21_V_per_m2": 6.96, "asymmetry": 0.52, "isotope": "87Sr", "quadrupole_coupling_size_MHz": 51.4, "highest_NQR_line_MHz": 8.37}, "Sr2": {"Vzz_1e21_V_per_m2": 6.17, "asymmetry": 0.91, "isotope": "87Sr", "quadrupole_coupling_size_MHz": 45.5, "highest_NQR_line_MHz": 7.04}, "Ge1": {"Vzz_1e21_V_per_m2": 9.46, "asymmetry": 0.6, "isotope": "73Ge", "quadrupole_coupling_size_MHz": 44.8, "highest_NQR_line_MHz": 7.25}, "Ge2": {"Vzz_1e21_V_per_m2": -12.4, "asymmetry": 0.84, "isotope": "73Ge", "quadrupole_coupling_size_MHz": 58.7, "highest_NQR_line_MHz": 9.2}, "Ge3": {"Vzz_1e21_V_per_m2": 9.67, "asymmetry": 0.79, "isotope": "73Ge", "quadrupole_coupling_size_MHz": 45.8, "highest_NQR_line_MHz": 7.24}, "O1": {"Vzz_1e21_V_per_m2": 9.27, "asymmetry": 0.94, "Vzz_axis": "at 28° to its shortest bond (to Ge)", "isotope": "17O", "quadrupole_coupling_size_MHz": 5.74, "highest_NQR_line_MHz": 1.53}, "O2": {"Vzz_1e21_V_per_m2": 9.13, "asymmetry": 0.03, "Vzz_axis": "towards a neighbouring Ge", "isotope": "17O", "quadrupole_coupling_size_MHz": 5.65, "highest_NQR_line_MHz": 1.69}, "O3": {"Vzz_1e21_V_per_m2": 9.56, "asymmetry": 0.2, "Vzz_axis": "towards a neighbouring Ge", "isotope": "17O", "quadrupole_coupling_size_MHz": 5.92, "highest_NQR_line_MHz": 1.76}, "O4": {"Vzz_1e21_V_per_m2": 8.94, "asymmetry": 0.84, "Vzz_axis": "at 29° to its shortest bond (to Ge)", "isotope": "17O", "quadrupole_coupling_size_MHz": 5.53, "highest_NQR_line_MHz": 1.5}, "O5": {"Vzz_1e21_V_per_m2": 9.44, "asymmetry": 0.03, "Vzz_axis": "towards a neighbouring Ge", "isotope": "17O", "quadrupole_coupling_size_MHz": 5.84, "highest_NQR_line_MHz": 1.75}, "O6": {"Vzz_1e21_V_per_m2": 9.68, "asymmetry": 0.77, "Vzz_axis": "at 29° to its shortest bond (to Ge)", "isotope": "17O", "quadrupole_coupling_size_MHz": 5.99, "highest_NQR_line_MHz": 1.65}, "O7": {"Vzz_1e21_V_per_m2": 9.98, "asymmetry": 0.02, "Vzz_axis": "towards a neighbouring Ge", "isotope": "17O", "quadrupole_coupling_size_MHz": 6.18, "highest_NQR_line_MHz": 1.85}, "O8": {"Vzz_1e21_V_per_m2": 9.54, "asymmetry": 0.03, "Vzz_axis": "towards a neighbouring Ge", "isotope": "17O", "quadrupole_coupling_size_MHz": 5.91, "highest_NQR_line_MHz": 1.77}, "O9": {"Vzz_1e21_V_per_m2": 9.44, "asymmetry": 0.06, "Vzz_axis": "towards a neighbouring Ge", "isotope": "17O", "quadrupole_coupling_size_MHz": 5.84, "highest_NQR_line_MHz": 1.75}}}, "structure": {"cell": {"a": 7.096, "b": 7.099, "c": 10.084, "alpha": 70.09, "beta": 82.9, "gamma": 76.97}, "sites": [["Ba", "2i", 0.0629, 0.1913, 0.1487], ["Sr", "2i", 0.2653, 0.7451, 0.4965], ["Sr", "2i", 0.433, 0.5642, 0.1699], ["Ge", "2i", 0.0951, 0.3472, 0.7849], ["Ge", "2i", 0.2284, 0.2225, 0.5169], ["Ge", "2i", 0.4412, 0.9821, 0.8024], ["O", "2i", 0.0323, 0.3049, 0.6322], ["O", "2i", 0.1002, 0.599, 0.1056], ["O", "2i", 0.1167, 0.1473, 0.4077], ["O", "2i", 0.2257, 0.0975, 0.884], ["O", "2i", 0.234, 0.5308, 0.7472], ["O", "2i", 0.3515, 0.9864, 0.6408], ["O", "2i", 0.3753, 0.3979, 0.4452], ["O", "2i", 0.3795, 0.8746, 0.239], ["O", "2i", 0.4765, 0.2624, 0.0906]], "relaxed_in": "r²SCAN", "starting_structure": "a calculated one from the Open Quantum Materials Database"}, "ground_state": {"method": "r²SCAN", "program": "dft", "energy_above_hull_meV_per_atom": 0, "magnetic_order": "none"}, "notes_on_the_results": {"notes": ["By Löwdin's projections, O3's p orbital along the axis of Vzz holds 1.52 electrons, and the two across it 1.76 each on average; O6's p orbital along the axis of Vzz holds 1.51 electrons, and the two across it 1.77 each on average; O7's p orbital along the axis of Vzz holds 1.51 electrons, and the two across it 1.76 each on average. These counts move charge from anions to cations, so they compare only between sites with like neighbours, and to about 0.03 electron. In our tests such counts followed large changes of a gradient, but not always those of about 10%.", "Where the asymmetry is near 1, Vzz's sign and axis say little."]}, "run_times": {"this_property": ["r²SCAN single point with electric field gradients (30 atoms, 90 k-points): 23 s on 16 vCPUs (AMD EPYC).", "r²SCAN single point (30 atoms, 90 k-points): 33 s on 16 vCPUs (AMD EPYC).", "Together these used 15 vCPU-minutes."]}}